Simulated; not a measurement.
{"formula": "Ta2NiTeSe4", "space_group": "Cmcm", "property": "optical response and colour of a metal", "method": {"name": "r²SCAN+rVV10", "program": "dft", "known_error": "In our tests on 21 metals, its reflectance near 633 nm missed the measured one by 4 percentage points in the median, but by 19 to 28 in copper, TiN and AuAl₂, and in an earlier test by 38 in VN."}, "notes": ["The spectrum is that of independent particles, without local fields or spin–orbit coupling. The free electrons' damping isn't calculated, but taken as 0.1 eV. The transitions between bands are smeared by 0.1 eV, and their lifetimes, which would smooth peaks and dips, are left out.", "A reflectance is a flat surface's at normal incidence, and the colour is that of its mirror reflection in daylight. They and ε are means over polarisations. The film is free-standing and has that mean ε, and the sunlight is AM1.5G. The sphere is far smaller than the wavelength, and a value for a range is a mean over photon energy. The dip is the lowest clear local minimum from 390 to 750 nm, and its place is only rough.", "Local fields would change ε most for light polarised perpendicular to its layers."], "caution": "Some of these results are doubtful; see the notes after them.", "values": {"unscreened_plasma_energy_of_free_electrons_eV": null, "polarisation_of_plasmon_and_onset": "none, as they are those of the mean ε", "lowest_plasmon_eV": null, "interband_onset_eV": null, "reflectance_percent": {"450 nm": 34, "550 nm": 38, "633 nm": 37, "650 nm": 38}, "permittivity_at_633_nm": {"ε1": 4.3, "ε2": 8.6}, "dip_in_reflectance": {"wavelength_nm": 390, "reflectance_percent": 28}, "interband_ε2": {"0.5 eV": 18, "0.75 eV": 11, "1 eV": 10, "1.25 eV": 11, "1.5 eV": 17, "2 eV": 8.4, "3 eV": 6.5, "5 eV": 9.1}, "colour_CIELAB": {"L*": 68, "a*": -5, "b*": 3, "C*": 6}, "sunlight_absorbed_by_an_opaque_piece_percent": 60, "daylight_through_a_10_nm_film_percent": 41, "width_of_hyperbolic_range_eV": 0.0, "absorption_of_a_small_sphere_in_water_um2_per_um3": {"400 to 700 nm": 15, "700 to 1350 nm": 5.2}, "mean_interband_ε2_from_800_to_2500_nm": 12}, "structure": {"cell": {"a": 3.51, "b": 13.239, "c": 15.896}, "sites": [["Ni", "4c", 0, 0.2106, 0.25], ["Ta", "8f", 0, 0.2731, 0.607], ["Te", "4c", 0, 0.8465, 0.25], ["Se", "8f", 0, 0.0935, 0.141], ["Se", "8f", 0, 0.3548, 0.0456]], "relaxed_in": "r²SCAN+rVV10", "starting_structure": "a calculated one, made by putting other elements into a structure from the Materials Project or the Crystallography Open Database and relaxing it with the learned potential PET-OMat"}, "ground_state": {"method": "r²SCAN+rVV10", "program": "dft", "energy_above_hull_meV_per_atom": 19, "magnetic_order": "none"}, "notes_on_the_results": {"notes": ["In this method it is a semimetal, whose few free carriers depend on how the Fermi level is smeared. Their plasma energy comes out about 1.4 eV (2.2 along a, 0.5 along b and 1.1 along c), which is too rough to count as a value, and the plasmon gets none either.", "Up to 8 eV, the mean ε₂ of the transitions between bands has local peaks of 19 at 1.6 eV and 9.4 at 5.1 eV. It is already over 1 at 0.3 eV, the lowest energy that is looked at, so no onset is given.", "At 633 nm, by axis, ε is 5.1 + 10i along a, 8.6 + 3.5i along b and −0.76 + 12i along c. Depending on the polarisation, it reflects 36% along a, 26% along b and 47% along c, a contrast of 21 points.", "Between 0.5 and 5 eV, a small sphere of it in water absorbs with its most prominent peak at 3.04 eV, where its cross-section for each volume is 23 μm² per μm³ and ε is 0.50 + 7.2i for the polarisation that absorbs most. By 5 eV that cross-section has risen further, to 38. The sphere's plasmon needs ε₁ near −3.5 and a small ε₂.", "From 6.35 eV to 8 eV, the highest that is looked at, ε₁ is negative for one polarisation and positive for another, and that is the widest of several such stretches. But to count as hyperbolic it has to be larger in size than ε₂ in both, and no such range is 0.05 eV wide. Within that stretch it comes nearest at 7.45 eV, where ε is −0.39 + 6.0i along a, 1.7 + 8.2i along b and −1.0 + 4.8i along c."]}, "run_times": {"this_property": ["r²SCAN+rVV10 single point with independent-particle optics (16 atoms, 225 k-points, 261 bands, k·p interpolation between the k-points): 2.2 min on 16 vCPUs (Intel Xeon)."]}}